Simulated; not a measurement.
{"formula": "BaMgPdSn2", "space_group": "I-4m2", "property": "optical response and colour of a metal", "method": {"name": "r²SCAN", "program": "dft", "known_error": "In our tests on 21 metals, its reflectance near 633 nm missed the measured one by 4 percentage points in the median, but by 19 to 28 in copper, TiN and AuAl₂, and in an earlier test by 38 in VN."}, "notes": ["The spectrum is that of independent particles, without local fields or spin–orbit coupling. The free electrons' damping isn't calculated, but taken as 0.1 eV. The transitions between bands are smeared by 0.1 eV, and their lifetimes, which would smooth peaks and dips, are left out.", "A reflectance is a flat surface's at normal incidence, and the colour is that of its mirror reflection in daylight. They and ε are means over polarisations. The film is free-standing and has that mean ε, and the sunlight is AM1.5G. The sphere is far smaller than the wavelength, and a value for a range is a mean over photon energy. The dip is the lowest clear local minimum from 390 to 750 nm, and its place is only rough.", "The lowest plasmon is taken as the first energy at which ε₁ rises through zero with an ε₂ under 2, or under 5 if that zero is sharp. The strongest peak of energy loss can lie far higher. Over 8 eV ε₁ often grazes zero, so the plasmon can be many eV wide, and another zero could have counted. Its energy hasn't been tested against measurement."], "values": {"unscreened_plasma_energy_of_free_electrons_eV": 4.37, "least_unscreened_plasma_energy_over_polarisations_eV": 4.2, "polarisation_of_plasmon_and_onset": "along c", "lowest_plasmon_eV": 11.28, "interband_onset_eV": null, "reflectance_percent": {"450 nm": 44, "550 nm": 48, "633 nm": 45, "650 nm": 45}, "permittivity_at_633_nm": {"ε1": 3.2, "ε2": 15}, "dip_in_reflectance": {"wavelength_nm": 410, "reflectance_percent": 35}, "interband_ε2": {"0.5 eV": 33, "0.75 eV": 21, "1 eV": 12, "1.25 eV": 7.9, "1.5 eV": 11, "2 eV": 15, "3 eV": 7.2, "5 eV": 6.5}, "colour_CIELAB": {"L*": 75, "a*": -4, "b*": 3, "C*": 5}, "sunlight_absorbed_by_an_opaque_piece_percent": 49, "daylight_through_a_10_nm_film_percent": 30, "width_of_hyperbolic_range_eV": 0.0, "absorption_of_a_small_sphere_in_water_um2_per_um3": {"400 to 700 nm": 20, "700 to 1350 nm": 10}, "mean_interband_ε2_from_800_to_2500_nm": 15}, "structure": {"cell": {"a": 4.725, "c": 11.927}, "sites": [["Ba", "2a", 0, 0, 0], ["Mg", "2c", 0, 0.5, 0.25], ["Pd", "2d", 0, 0.5, 0.75], ["Sn", "4e", 0, 0, 0.3767]], "relaxed_in": "r²SCAN", "starting_structure": "a calculated one from the Alexandria database"}, "ground_state": {"method": "r²SCAN", "program": "dft", "energy_above_hull_meV_per_atom": 82, "magnetic_order": "none"}, "notes_on_the_results": {"notes": ["The free electrons' plasma energy is 4.37 eV (4.2 across c and 4.7 along c). The plasmon is given for light polarised along c, where the crystal conducts best. That polarisation's ε₁ first rises through zero at 1.30 eV, but with an ε₂ of 9.4 that is too damped to count as a plasmon. The lowest zero that is sharp, or has little loss, is the plasmon at 11.28 eV.", "Up to 8 eV, the mean ε₂ of the transitions between bands has local peaks of 33 at 0.5 eV, 15 at 2.0 eV and 10 at 4.1 eV. For light polarised along c, the ε₂ of the transitions between bands is already over 1 at 0.3 eV, the lowest energy that is looked at, so no onset is given. A clear window, in which it stays under 1 just above the plasmon, is looked for only where the plasmon lies under 5 eV.", "At 633 nm, by axis, ε is 5.3 + 12i across c and −0.84 + 21i along c. Depending on the polarisation, it reflects 40% across c and 55% along c, a contrast of 15 points.", "Between 0.5 and 5 eV, a small sphere of it in water absorbs with its most prominent peak at 1.28 eV, where its cross-section for each volume is 16 μm² per μm³ and ε is −2.4 + 8.1i for the polarisation that absorbs most. By 5 eV that cross-section has risen further, to 78. The sphere's plasmon needs ε₁ near −3.5 and a small ε₂.", "From 2.86 eV to 3.70 eV, ε₁ is negative for one polarisation and positive for another, and that is the widest of several such stretches. But to count as hyperbolic it has to be larger in size than ε₂ in both, and no such range is 0.05 eV wide. Within that stretch it comes nearest at 3.00 eV, where ε is 2.2 + 6.3i across c and −3.1 + 9.3i along c."]}, "run_times": {"this_property": ["r²SCAN single point with independent-particle optics (5 atoms, 512 k-points, 82 bands, k·p interpolation between the k-points): 92 s on 4 vCPUs (Intel Xeon)."]}}